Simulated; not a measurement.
{"formula": "KBe2(BO3)F2", "space_group": "R-3c", "property": "spin–orbit splittings at the band edges", "method": {"name": "r²SCAN with spin–orbit coupling", "program": "dft", "known_error": "In our tests on 11 semiconductors with no atom heavier than tellurium, r²SCAN's split-off energies were typically 5% under the measured ones (in Carrier and Wei, arXiv:cond-mat/0403409), while its gaps are usually too narrow, and its spin splittings have had only one test against measurement (Sakano et al., arXiv:1205.3005)."}, "notes": ["The bands, and so the gap, were made self-consistent with spin–orbit coupling, with no atom moved.", "The crystal has an inversion, which with time reversal keeps every level twofold, so no band's spins are split.", "The remaining notes are on the crystal's structure and ground state.", "The gap in r²SCAN is typically 20 to 30% too narrow, by our tests."], "values": {"r²SCAN_gap_without_the_coupling_eV": 6.94, "r²SCAN_gap_with_the_coupling_eV": 6.93, "valence_top_at": "Γ", "conduction_bottom_at": "Γ", "valence_spin_splitting_meV": 0, "valence_spin_splitting_coefficient_α_eV_Å": 0, "conduction_spin_splitting_meV": 0, "conduction_spin_splitting_coefficient_α_eV_Å": 0}, "measured": ["Measured on KBe2BO3F2 (R32): optical gap 8.43 eV (UV absorption edge).", "Measured on KBe2BO3F2 (R32): optical gap 9.7 eV (7 K, lowest)."], "structure": {"cell": {"a": 4.425, "c": 37.071}, "sites": [["K", "6b", 0, 0, 0], ["Be", "12c", 0, 0, 0.0988], ["B", "6a", 0, 0, 0.25], ["O", "18e", 0.3094, 0, 0.25], ["F", "12c", 0, 0, 0.1398]], "relaxed_in": "r²SCAN", "starting_structure": "a measured one from the Crystallography Open Database"}, "ground_state": {"method": "r²SCAN", "program": "dft", "energy_above_hull_meV_per_atom": 0, "magnetic_order": "none"}, "notes_on_the_results": {"notes": ["Without the coupling, neither edge is a threefold level that lies clear of the other bands, so no split-off energy is given."]}, "run_times": {"this_property": ["r²SCAN+SOC single point with band energies (18 atoms, 50 k-points, with a search for the band edges over many further k-points): 11 s on 16 vCPUs (AMD EPYC)."]}}